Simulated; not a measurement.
{"series": "Capture at the levels of Re_Si in SiGe, ordered as zinc blende (the real alloy is random)", "what_changes": "the charge", "about": "These values are gathered from the members' own records, and the series may have further members that aren't given here. A pair of members is compared in the methods that have both. The methods disagree on it if two put it in opposite orders, each by more than any stated margin, and it's otherwise too close to tell if one is within that margin. Signs are counted likewise. A percentage is null where the mean size is within the margin. Agreement between methods doesn't show that they're right.", "quantities": [{"quantity": "the level above the valence band, in eV", "methods_and_checks": ["DFT, in supercells of 120 to 224 sites, with the screened hybrid HSE06, r²SCAN with 1/ε∞ of exact exchange (DD-r²SCAN), the middle-range hybrid HISS and plain r²SCAN. Each has its own band edges and its own curves, along the line between the two charges' minima. A small v is a vacancy. HSE06's levels passed their lab check, missing 55 measured ones, mostly in Si, Ge and GaN, by 0.13 eV on average (10% of the gap), while HISS's and r²SCAN's failed it. HSE06's differences within a host missed by 0.14 eV, nearly their own mean size, its only three in oxides were about 0.4 eV too shallow, and no gate oxide or silicon nitride was checked."], "members": [{"member": "(+1/0)", "note": "It's outside the gap in r²SCAN.", "HSE06": 0.04, "DD-r²SCAN": 0.06, "HISS": 0.22, "r²SCAN": -0.09}, {"member": "(0/-1)", "HSE06": 0.45, "DD-r²SCAN": 0.43, "HISS": 0.69, "r²SCAN": 0.24}], "agreement": {"margin": 0.03, "all methods": {"on_each_pair's_order": {"disagree": 0}}, "DD-r²SCAN against HSE06": {"on_each_member's_sign": {"agree": 2, "disagree": 0}, "on_each_pair's_order": {"disagree": 0}, "mean_difference": 0.0, "mean_absolute_difference_as_percent_of_the_mean_size": 8.2, "mean_absolute_difference_in_changes_between_members_as_percent_of_their_mean_size": 9.8}, "HISS against HSE06": {"on_each_member's_sign": {"agree": 2, "disagree": 0}, "on_each_pair's_order": {"disagree": 0}, "mean_difference": 0.21, "mean_absolute_difference_as_percent_of_the_mean_size": 85.7, "mean_absolute_difference_in_changes_between_members_as_percent_of_their_mean_size": 14.6}, "r²SCAN against HSE06": {"on_each_pair's_order": {"disagree": 0}, "mean_difference": -0.17, "mean_absolute_difference_as_percent_of_the_mean_size": 69.4, "mean_absolute_difference_in_changes_between_members_as_percent_of_their_mean_size": 19.5}}}, {"quantity": "the mean of the two charges' relaxation energies, in eV", "methods_and_checks": ["DFT, in supercells of 120 to 224 sites, with the screened hybrid HSE06, r²SCAN with 1/ε∞ of exact exchange (DD-r²SCAN), the middle-range hybrid HISS and plain r²SCAN. Each has its own band edges and its own curves, along the line between the two charges' minima. A small v is a vacancy. These missed their lab check: 20 in HSE06, mostly in GaN, were too large by 0.17 eV on average (53% of their mean), as an offset and not a factor, though changes within a host were good to 28%."], "members": [{"member": "(+1/0)", "HSE06": 0.05, "DD-r²SCAN": 0.05, "HISS": 0.06, "r²SCAN": 0.04}, {"member": "(0/-1)", "HSE06": 0.05, "DD-r²SCAN": 0.05, "HISS": 0.05, "r²SCAN": 0.04}], "agreement": {"margin": 0.03, "all methods": {"on_each_member's_sign": {"agree": 2, "disagree": 0}, "on_each_pair's_order": {"agree": 0, "disagree": 0}}, "DD-r²SCAN against HSE06": {"on_each_member's_sign": {"agree": 2, "disagree": 0}, "on_each_pair's_order": {"agree": 0, "disagree": 0}, "mean_difference": 0.0, "mean_absolute_difference_as_percent_of_the_mean_size": 0.0, "mean_absolute_difference_in_changes_between_members_as_percent_of_their_mean_size": null}, "HISS against HSE06": {"on_each_member's_sign": {"agree": 2, "disagree": 0}, "on_each_pair's_order": {"agree": 0, "disagree": 0}, "mean_difference": 0.005, "mean_absolute_difference_as_percent_of_the_mean_size": 10.0, "mean_absolute_difference_in_changes_between_members_as_percent_of_their_mean_size": null}, "r²SCAN against HSE06": {"on_each_member's_sign": {"agree": 2, "disagree": 0}, "on_each_pair's_order": {"agree": 0, "disagree": 0}, "mean_difference": -0.01, "mean_absolute_difference_as_percent_of_the_mean_size": 20.0, "mean_absolute_difference_in_changes_between_members_as_percent_of_their_mean_size": null}}}, {"quantity": "the classical barrier to capturing a hole, in eV, where the level is in the gap and the curves give one under 2.5", "methods_and_checks": ["DFT, in supercells of 120 to 224 sites, with the screened hybrid HSE06, r²SCAN with 1/ε∞ of exact exchange (DD-r²SCAN), the middle-range hybrid HISS and plain r²SCAN. Each has its own band edges and its own curves, along the line between the two charges' minima. A small v is a vacancy. These missed their lab check: half of 16 in HSE06 were 0.12 to 2.3 eV where the measured activation energy is under 0.09, so a high one doesn't show that the real capture is slow."], "members": [{"member": "(+1/0)", "HSE06": 0.0, "DD-r²SCAN": 0.0, "HISS": 0.13}, {"member": "(0/-1)", "note": "HSE06's, DD-r²SCAN's, HISS's and r²SCAN's rest on an extended curve."}]}]}